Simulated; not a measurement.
{"formula": "CrPd5Au2", "space_group": "I4/mmm", "property": "orbital make-up of the electronic states", "method": {"name": "r²SCAN, with Löwdin's projections of the states", "program": "our DFT code", "known_error": "In our tests on 61 crystals, our DFT code and VASP agreed within 0.05 eV on a centre and 1 point on a share nine times in ten, but another choice of orbitals often changes a share by 10 to 60% of itself, and typically moves a centre by 0.1 eV, or by 0.3 for an early metal's d and 0.7 for a metal's p."}, "notes": ["Our DFT code projects the states on free atoms' orbitals, made orthogonal by Löwdin's method, and our own script averages over energy, so counts and shares are approximate.", "A shell's centre is the mean energy of the middle 80% of its filled states, over all its element's atoms, and its marks are the means around their 10% and 90% points. Its count includes its share of the bonds, so a formally empty shell has one too.", "Energies are from the Fermi level, and states are counted down to −12 eV, or −17 for Cr 3d. A shell may have gaps between its marks, so its centre is a mean and needn't be a level. Weight in a distant band can pull a mark far out, and the centre too.", "Densities of states are of both spins, and are converged to about 5%, except beside narrow peaks and in dips. Those at the Fermi level are averaged over about 0.1 eV, so beside a steep edge they take in its tail.", "The rest of the states lies in shells that aren't named, such as most elements' outer s, or in no orbital, as between the atoms. Most metals' empty p shells aren't projected on, so their neighbours' counts and shares take in part of that weight.", "These states are calculated without spin–orbit coupling, which would split Au 5d.", "The remaining notes are on the crystal's structure and ground state.", "r²SCAN puts the magnetic metals Cr, Fe and Co too low in energy beside many of their compounds, so one that has been made can seem unstable, most of all where that element is among its competing phases.", "r²SCAN can give a metal moments that are too large, or that the real one lacks, and can choose the wrong order."], "structure": {"cell": {"a": 5.631, "c": 7.829}, "sites": [["Cr", "2a", 0, 0, 0], ["Pd", "2b", 0, 0, 0.5], ["Pd", "8f", 0.25, 0.25, 0.25], ["Au", "4c", 0, 0.5, 0]], "relaxed_in": "r²SCAN", "starting_structure": "a calculated one from the Alexandria database"}, "values": {"filled_shells": {"Cr 3d": {"electrons_per_atom": 4.8, "centre_eV": -1.64, "lower_mark_eV": -4.3, "upper_mark_eV": -0.3}, "Pd 4d": {"electrons_per_atom": 9.4, "centre_eV": -2.4, "lower_mark_eV": -4.8, "upper_mark_eV": -0.6}, "Au 5d": {"electrons_per_atom": 9.7, "centre_eV": -4.28, "lower_mark_eV": -5.5, "upper_mark_eV": -1.5}}, "states_at_the_fermi_level_per_eV_per_atom": 0.86, "mean_states_per_eV_per_atom_in_ranges_from_the_fermi_level": {"−1.5 to 0 eV": 1.59, "−0.3 to 0 eV": 1.13, "0 to 0.3 eV": 0.62, "0 to 1.5 eV": 0.37}, "shares_at_the_fermi_level_percent": {"Pd 4d": 65, "Cr 3d": 20, "Au 5d": 4, "the rest": 11}, "states_at_the_fermi_level_per_eV_per_atom_of_its_element": {"Cr 3d": 1.37, "Pd 4d": 0.9, "Au 5d": 0.14}}, "ground_state": {"method": "r²SCAN", "program": "our DFT code", "energy_above_hull_meV_per_atom": 11, "magnetic_order": "ferromagnetic"}, "notes_on_the_results": {"notes": ["Within 1.5 eV of the Fermi level the density of states, per eV and atom and averaged over about 0.1 eV, is highest (2.13) at −0.55 eV. Within 1.5 eV of the Fermi level it is lowest (0.23) at +1.30 eV."]}, "run_times": {"this_property": ["Our DFT code, r²SCAN single point with density of states, 2 runs (8 atoms, 17×17×17 k-mesh for the density of states, spin-polarised): 56 s (9×9×9 k-mesh) and 90 s (14×14×14 k-mesh) on 16 vCPUs (AMD EPYC)."]}}